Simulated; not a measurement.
{"material": "amorphous SiO₂/largely crystalline HfO₂ with an oxide layer of Be, at 10.9×10¹⁴ cations/cm²", "family": "thinner and thicker dipole layers between amorphous silica and largely crystalline hafnia", "design": {"dopant": "Be", "codopant": null, "share": 50, "cations": 12}, "added_cations_1e14_per_cm2": {"Be": 10.88}, "method": "Learned potentials made this structure. NEP89 quenched the two films, and PET-MAD relaxed them, and then, with every mass set to 25 u, melted the middle of the stack at 5000 K, held it at 3200 K for 4.5 ps, cooled it to 1400 K in 9 ps and then to 100 K, and relaxed it. r²SCAN at 500 eV (PAW, Γ point, dipole correction) then relaxed it for up to 12 steps, towards 0.12 eV/Å. Atoms tagged 0 stayed where the potentials put them, and those tagged 2 moved as one body. The undoped stacks' and crystalline oxides' values were calculated beforehand in the DFT code, with the same PAW files. A threshold shift is the vacuum step of a blank, which is the same stack with a layer of HfO₂, less this stack's. The blank's layer has as many cations as this one. What HSE06 adds to the blank is taken from a blank with eight. No cell was tested for whether bonds still join the silica to the hafnia.", "check_against_measurements": "At this dose the method failed its check. With La, Al and Y, mean shifts from the blank were 0.37 V off, where predicting no shift gives 0.29, though the three came out in the measured order. From the stack with no layer, which wasn't the check's zero, they were 0.20 V off. The measured values were interpolated or scaled from other doses, and the other elements and quantities are unchecked at this one. No measured shift was compared for Be.", "limits": "There is no silicon channel, gate metal or fixed charge, and the layer was put at the interface by hand. The potentials have no explicit long-range electrostatics. PET-MAD's energies favour large dipoles more than r²SCAN's do, so it probably exaggerates differences between layers. The slab's free faces can set its gap. The melt's height is fixed by an assumed volume for each oxide, which the added thickness mostly repeats.", "note": "This is one small glass. Its step scatters from glass to glass by 0.6 to 1.2 V, depending on the layer, so only the mean of many is a prediction. A state's shares are as the DFT code divides it among the atoms, and another division would give other shares.", "zero_of_the_shifts": "The blank only adds HfO₂ to HfO₂, which should shift nothing, yet its vacuum step lies 0.41 ± 0.05 V from that of the stack with no layer, for an unknown cause. So the zero of these shifts is unsure by about that much, and those from the blank were mostly more negative than the measured ones. This layer's mean shift is negative from the blank and positive from the stack with no layer, so the calculation doesn't show which way it moves a threshold.", "threshold_shift_of_all_cells_V": {"mean": -0.054, "standard_error": 0.084, "cells": 128, "mean_from_the_stack_with_no_layer": 0.356}, "r2SCAN": {"vacuum_step_hafnia_less_silica_eV": -0.813, "slab_gap_eV": 4.396, "highest_filled_state_shares": {"Si": 0.01, "O": 0.95, "Hf": 0.02, "Be": 0.02}, "lowest_empty_state_shares": {"Si": 0.0, "O": 0.4, "Hf": 0.6, "Be": 0.0}, "threshold_shift_V": -0.233, "largest_force_left_eV_per_angstrom": 0.105, "dopants": {"Be": {"effective_coordination_number": 3.2, "oxygen_bond_angstrom": 1.58, "share_of_its_oxygens_on_Si": 0.52, "share_of_its_oxygens_on_Hf": 0.48}}, "Si_O_Si_bridges": 39, "oxygens_on_one_Si": 18, "O_O_bonds": 0}, "structure_from_the_learned_potentials": {"cell_angstrom": [10.5, 10.5, 29.0], "elements": "Si O O Si Si Si Si O O Si Si O Si O O O O O O Si O O Si O O O O Si O Si O Si O O O O O O Si O O O Si O Si O Si Si O Si O Si Si O O Si O O O O O O O Si O Si O O O O O O O O O Hf Hf Hf O O O Hf O Hf O Hf O Hf Hf Hf O O O Hf O O Hf Hf O O Hf Hf O O O Hf O O Hf O O Hf O O O O O Hf Hf O O Hf O O Hf O O Hf Hf O O O O O O O O O O O Hf O O O O O Be O O Be O O Be Be Be O Be O Be Be Be O Be Be Be O O O", "tags": "000110000011010101110110011001011111011101001111100011011110010010101010121212222212222122112112112121211122111211212122112212222111211211211122111111111111111111111111", "positions_angstrom": [[0.76, 0.581, 6.173], [4.452, 4.374, 8.339], [8.65, 3.185, 7.062], [5.939, 4.221, 12.519], [10.348, 5.297, 10.312], [4.683, 7.5, 6.872], [5.706, 1.906, 6.265], [0.191, 9.733, 6.88], [2.17, 0.05, 5.52], [8.631, 1.666, 6.473], [7.644, 6.297, 10.957], [4.71, 7.319, 10.783], [9.533, 9.768, 8.022], [8.667, 8.615, 16.276], [4.379, 6.017, 6.259], [3.165, 1.55, 12.349], [1.183, 1.844, 7.098], [1.022, 0.474, 11.353], [9.211, 6.022, 11.161], [9.182, 3.41, 16.443], [5.341, 3.475, 6.001], [4.964, 9.851, 9.752], [6.81, 7.821, 13.308], [3.704, 10.429, 7.775], [3.813, 7.754, 8.228], [6.683, 4.058, 13.999], [0.821, 6.486, 9.728], [9.352, 4.511, 7.666], [2.787, 3.875, 6.362], [8.706, 7.794, 14.947], [4.206, 8.718, 5.882], [2.194, 4.849, 11.804], [10.1, 9.943, 9.501], [7.371, 7.593, 11.838], [1.498, 9.369, 16.201], [2.931, 7.779, 14.738], [7.197, 1.58, 5.722], [7.182, 6.684, 9.472], [3.553, 3.522, 9.41], [7.908, 8.926, 13.892], [8.646, 0.603, 7.715], [6.889, 4.982, 11.465], [1.56, 3.396, 7.309], [2.054, 3.38, 8.855], [4.093, 8.355, 9.755], [7.468, 6.73, 14.445], [1.493, 7.536, 10.821], [1.858, 0.644, 12.702], [2.545, 8.606, 10.225], [7.62, 7.162, 8.021], [9.89, 1.242, 5.48], [4.726, 0.668, 8.805], [2.546, 9.346, 14.94], [5.522, 2.817, 11.906], [8.622, 8.436, 8.018], [10.307, 9.914, 11.101], [2.341, 4.218, 13.269], [4.114, 1.937, 9.81], [1.127, 5.424, 16.151], [9.582, 4.357, 9.262], [0.354, 4.46, 7.03], [9.09, 10.327, 12.027], [4.675, 0.869, 5.546], [4.265, 4.461, 6.714], [10.051, 2.384, 15.67], [3.661, 10.243, 6.15], [3.369, 4.246, 10.821], [8.454, 5.859, 7.437], [2.258, 6.488, 11.858], [5.608, 1.663, 7.882], [4.699, 5.288, 12.822], [6.298, 7.531, 7.134], [10.15, 5.232, 19.93], [6.639, 1.798, 23.518], [10.182, 8.889, 19.857], [5.201, 1.797, 21.992], [5.412, 3.466, 15.632], [10.457, 5.292, 21.988], [6.313, 0.046, 21.705], [9.084, 5.291, 23.456], [3.788, 7.052, 21.513], [10.451, 1.796, 21.989], [0.753, 4.369, 11.266], [5.199, 8.798, 21.998], [3.786, 0.05, 21.51], [7.786, 0.045, 23.09], [9.046, 3.537, 21.505], [3.542, 7.092, 19.367], [7.789, 7.044, 23.09], [7.79, 3.542, 23.088], [5.255, 7.844, 13.327], [4.007, 5.041, 15.412], [3.828, 8.802, 23.47], [0.796, 5.473, 18.26], [4.967, 5.379, 19.838], [9.039, 7.047, 21.506], [3.586, 10.426, 19.404], [8.709, 10.485, 19.405], [1.387, 8.797, 23.517], [4.487, 0.326, 17.709], [2.536, 7.047, 23.095], [6.18, 1.574, 18.122], [6.322, 3.545, 21.697], [10.255, 1.832, 19.773], [4.996, 8.789, 19.722], [3.696, 3.648, 19.388], [1.073, 3.544, 21.697], [6.645, 5.293, 23.518], [8.839, 3.456, 19.396], [5.052, 3.57, 17.795], [7.705, 5.15, 19.26], [2.538, 3.544, 23.091], [7.7, 8.82, 20.037], [9.791, 10.341, 17.674], [1.066, 7.046, 21.704], [6.601, 5.066, 16.243], [1.064, 0.048, 21.704], [8.658, 7.103, 19.445], [2.534, 0.048, 23.094], [9.08, 8.797, 23.461], [6.948, 7.404, 18.275], [2.908, 6.477, 16.108], [3.829, 1.797, 23.466], [3.795, 3.543, 21.509], [6.119, 5.626, 18.051], [6.314, 7.048, 21.707], [1.393, 5.294, 23.517], [10.45, 8.797, 21.99], [5.206, 5.294, 21.994], [4.758, 1.788, 19.805], [7.874, 2.875, 17.297], [2.438, 8.756, 19.601], [9.036, 0.047, 21.503], [4.042, 2.926, 14.331], [7.621, 1.843, 19.628], [6.64, 8.796, 23.52], [10.029, 3.916, 17.765], [1.753, 0.381, 18.687], [1.387, 1.8, 23.519], [2.049, 2.94, 18.685], [0.893, 9.025, 18.132], [2.457, 5.346, 19.47], [3.833, 5.296, 23.462], [9.08, 1.791, 23.463], [6.977, 10.263, 18.256], [9.658, 0.075, 14.741], [3.742, 4.527, 13.947], [9.011, 4.752, 15.473], [4.427, 6.701, 17.563], [4.336, 2.03, 11.517], [0.313, 8.401, 11.48], [5.798, 1.547, 16.066], [8.902, 10.11, 13.491], [1.105, 1.757, 18.928], [2.682, 2.623, 13.619], [10.068, 7.07, 18.038], [4.636, 0.466, 16.165], [1.306, 1.699, 13.843], [10.317, 5.705, 15.332], [0.039, 1.365, 14.73], [4.63, 6.882, 12.264], [2.025, 7.179, 17.842], [7.494, 5.172, 14.954], [9.376, 9.977, 16.196], [6.513, 8.829, 18.963], [10.045, 7.02, 14.62], [3.805, 10.292, 15.17], [1.966, 9.733, 13.451]]}, "structure_after_r2SCAN": {"cell_angstrom": [10.5, 10.5, 29.0], "elements": "Si O O Si Si Si Si O O Si Si O Si O O O O O O Si O O Si O O O O Si O Si O Si O O O O O O Si O O O Si O Si O Si Si O Si O Si Si O O Si O O O O O O O Si O Si O O O O O O O O O Hf Hf Hf O O O Hf O Hf O Hf O Hf Hf Hf O O O Hf O O Hf Hf O O Hf Hf O O O Hf O O Hf O O Hf O O O O O Hf Hf O O Hf O O Hf O O Hf Hf O O O O O O O O O O O Hf O O O O O Be O O Be O O Be Be Be O Be O Be Be Be O Be Be Be O O O", "tags": "000110000011010101110110011001011111011101001111100011011110010010101010121212222212222122112112112121211122111211212122112212222111211211211122111111111111111111111111", "positions_angstrom": [[0.76, 0.581, 6.173], [4.452, 4.374, 8.339], [8.65, 3.185, 7.062], [5.936, 4.427, 12.668], [10.347, 5.323, 10.303], [4.683, 7.5, 6.872], [5.706, 1.906, 6.265], [0.191, 9.733, 6.88], [2.17, 0.05, 5.52], [8.631, 1.666, 6.473], [7.685, 6.411, 11.009], [4.724, 7.393, 10.803], [9.533, 9.768, 8.022], [8.647, 8.98, 16.346], [4.379, 6.017, 6.259], [3.172, 1.804, 12.467], [1.183, 1.844, 7.098], [1.134, 0.585, 11.375], [9.229, 6.022, 11.197], [9.311, 3.783, 16.644], [5.341, 3.475, 6.001], [4.985, 9.855, 9.732], [6.939, 8.039, 13.317], [3.704, 10.429, 7.775], [3.813, 7.754, 8.228], [6.685, 4.379, 14.155], [0.753, 6.566, 9.704], [9.352, 4.511, 7.666], [2.787, 3.875, 6.362], [8.762, 8.13, 15.039], [4.206, 8.718, 5.882], [2.214, 4.947, 11.799], [10.098, 10.01, 9.511], [7.522, 7.756, 11.856], [1.501, 9.807, 16.356], [3.129, 8.267, 14.997], [7.197, 1.58, 5.722], [7.224, 6.737, 9.504], [3.553, 3.534, 9.426], [7.999, 9.19, 13.896], [8.646, 0.603, 7.715], [6.864, 5.174, 11.585], [1.56, 3.396, 7.309], [2.054, 3.38, 8.855], [4.087, 8.383, 9.747], [7.57, 7.013, 14.52], [1.456, 7.618, 10.782], [1.847, 0.898, 12.782], [2.531, 8.656, 10.164], [7.62, 7.162, 8.021], [9.89, 1.242, 5.48], [4.726, 0.668, 8.805], [2.589, 9.798, 15.138], [5.546, 3.004, 12.074], [8.622, 8.436, 8.018], [10.378, 10.059, 11.118], [2.33, 4.432, 13.308], [4.154, 1.973, 9.845], [1.192, 5.884, 16.352], [9.582, 4.357, 9.262], [0.354, 4.46, 7.03], [9.218, 10.562, 12.078], [4.675, 0.869, 5.546], [4.265, 4.461, 6.714], [10.211, 2.727, 15.925], [3.661, 10.243, 6.15], [3.389, 4.283, 10.835], [8.454, 5.859, 7.437], [2.226, 6.578, 11.802], [5.608, 1.663, 7.882], [4.674, 5.491, 12.89], [6.298, 7.531, 7.134], [10.228, 5.734, 20.128], [6.723, 2.3, 23.726], [10.268, 9.389, 20.06], [5.284, 2.299, 22.2], [5.386, 3.906, 15.8], [10.54, 5.794, 22.196], [6.397, 0.548, 21.913], [9.167, 5.793, 23.664], [3.871, 7.554, 21.721], [10.535, 2.299, 22.197], [0.804, 4.416, 11.221], [5.282, 9.3, 22.206], [3.869, 0.552, 21.718], [7.87, 0.548, 23.298], [9.129, 4.039, 21.713], [3.635, 7.572, 19.556], [7.873, 7.547, 23.298], [7.873, 4.044, 23.296], [5.38, 8.052, 13.295], [3.994, 5.463, 15.481], [3.911, 9.304, 23.678], [0.869, 5.962, 18.46], [5.063, 5.872, 20.031], [9.123, 7.549, 21.714], [3.637, 10.914, 19.618], [8.782, 10.959, 19.602], [1.471, 9.299, 23.725], [4.531, 0.793, 17.919], [2.62, 7.549, 23.303], [6.25, 2.04, 18.328], [6.406, 4.047, 21.905], [10.334, 2.305, 19.959], [5.077, 9.282, 19.922], [3.783, 4.132, 19.606], [1.156, 4.047, 21.905], [6.728, 5.795, 23.726], [8.921, 3.919, 19.599], [5.094, 4.052, 17.978], [7.79, 5.607, 19.432], [2.622, 4.047, 23.299], [7.779, 9.302, 20.244], [9.793, 10.707, 17.819], [1.149, 7.549, 21.912], [6.656, 5.468, 16.396], [1.147, 0.55, 21.912], [8.725, 7.575, 19.654], [2.618, 0.55, 23.302], [9.163, 9.299, 23.668], [7.008, 7.864, 18.495], [2.995, 6.914, 16.301], [3.913, 2.299, 23.674], [3.878, 4.045, 21.717], [6.209, 6.076, 18.22], [6.398, 7.55, 21.914], [1.476, 5.796, 23.725], [10.534, 9.3, 22.198], [5.289, 5.796, 22.201], [4.846, 2.277, 20.015], [7.997, 3.27, 17.506], [2.52, 9.227, 19.797], [9.119, 0.55, 21.711], [4.015, 3.271, 14.509], [7.688, 2.326, 19.842], [6.723, 9.298, 23.728], [10.124, 4.373, 17.961], [1.8, 0.839, 18.875], [1.47, 2.302, 23.727], [2.15, 3.383, 18.938], [0.958, 9.481, 18.318], [2.541, 5.827, 19.658], [3.916, 5.798, 23.67], [9.163, 2.294, 23.671], [7.036, 10.739, 18.466], [9.611, 0.47, 14.85], [3.69, 4.828, 14.058], [9.099, 5.093, 15.636], [4.502, 7.116, 17.736], [4.369, 2.225, 11.634], [0.339, 8.527, 11.493], [5.823, 2.016, 16.274], [8.97, 10.425, 13.552], [1.176, 2.221, 19.116], [2.702, 2.878, 13.734], [10.128, 7.554, 18.236], [4.653, 0.947, 16.379], [1.252, 1.989, 13.876], [10.395, 6.078, 15.497], [0.04, 1.725, 14.871], [4.727, 7.044, 12.301], [2.107, 7.654, 18.035], [7.563, 5.486, 15.112], [9.362, 10.343, 16.328], [6.585, 9.303, 19.178], [10.127, 7.383, 14.762], [3.783, 10.829, 15.363], [1.989, 10.041, 13.622]]}, "run_times": ["melt and quench of 2 cells with the learned potential PET-MAD, 64 runs (168 atoms): 2,757 to 4,748 s each on 4 vCPUs (AMD EPYC, Intel Xeon).", "r²SCAN relaxation, 128 runs (168 atoms): 110 to 756 s each on 16 vCPUs (AMD EPYC, Intel Xeon).", "HSE06 single point, 4 runs (168 atoms): 396 to 638 s each on 16 vCPUs (AMD EPYC, Intel Xeon)."]}